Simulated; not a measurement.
{"title": "MeOH replacing H on (*Ge)₃GeH, on Ge(111), with one H on each top Ge atom", "sort": "exchange of an end group", "process": "chemical etching, by neutral molecules or atoms in a vacuum, with no ions, light or solvent", "equation": "(*Ge)₃GeH + MeOH(g) → (*Ge)₃Ge(OCH₃) + H₂(g)", "notation": "A star marks an atom that is bound to the rest of the solid, a dot a dangling bond, and (g) one molecule or atom in the gas.", "surface": "Ge(111), with one H on each top Ge atom.", "molecules": ["MeOH, methanol"], "series": [{"series": "A molecule breaks one of a surface atom's bonds (the proton's relay: none; the surface: Ge(111), with one H on each top Ge atom; the site: 1; the bond: to H; the atom's end groups: H; the atom's bonds to the solid: 3)", "what_changes": "the etchant", "here": "MeOH"}, {"series": "A molecule breaks one of a surface atom's bonds (the etchant: MeOH; the proton's relay: none; the atom's end groups: H; the atom's bonds to the solid: 3; the kind of bond: an end group's)", "what_changes": "the surface and its site", "here": "Ge(111), with one H on each top Ge atom; site 1; (*Ge)₃GeH; bond to H"}], "method": {"slab": "The slab was cut from the bulk crystal, with 3 bilayers and an H-capped back. The lowest bilayer and its H are held. For this record DFT relaxed all but the 27 held atoms of the slab's 72 (Ge₅₄H₁₈), in a periodic cell of 12.00 by 12.00 Å at 120° (1.25 nm²) that is 27.5 Å high. The cell's sides and the held atoms' places were set beforehand, with our DFT code, another plane-wave PAW code.", "dft": "Plane-wave PAW DFT in VASP 6.6.1, with a cutoff of 500 eV, a 2×2 mesh of k-points shifted from Γ by 0.5 and 0.5 of a step, Gaussian smearing of 0.01 eV and a dipole correction. Each gas is one molecule in a box, at the same cutoff. The PAW datasets are VASP's C_GW_new, Ge_GW, Ge_d, H_GW and O_GW_new, whose projectors are applied in real space on slabs. Of an element's two, the one with the d shell as valence is for its atoms in the bonds that the search named, those that leave, those bound to N, O or F before the step, and a gas's. Structures were converged on r²SCAN+rVV10's own forces, to 0.045 eV/Å unless a doubt says otherwise, by our optimiser, in which a learned potential only chooses the next point. Each energy is then a single point from a fresh start, with its total moment held at a whole number. Where a closed shell on a slab had orbitals that polarise easily, or a narrow gap, a start with opposed moments was tried too, and a triplet if that won, if the gap was narrow or, in r²SCAN+rVV10, if one atom had filled and empty levels close together. A molecule with a small gap was tried at other total moments. Other methods began from r²SCAN+rVV10's moments, and on a slab kept an open shell's total. The lowest state is given, and that search can miss a lower one. The values in HSE06-D3(BJ), rev-vdW-DF2 and RPBE are such single points on r²SCAN+rVV10's structures, and not those methods' own minima or saddles. RPBE has no dispersion term, so can put a state that dispersion binds, as it does a large adsorbed molecule, far too high. Short launches in RPBE start each run, seed its spins, and print the charges of r²SCAN+rVV10's orbitals, which they then hold still. Their energies and forces, of which VASP can warn, aren't used. HSE06's exact exchange is on VASP's coarser grid (PRECFOCK = Fast), which by an estimate puts about 1% of such cases off by 0.02 to 0.05 eV, or over 10% of a small value.", "search": "Paths were searched with the potential PET-MAD (PET-MAD-S 1.6, learned from r²SCAN without spin), with D3(BJ) added. From 1 choice of reacting atoms it relaxed 112 poses with the bonds half made, tried to climb from 16 of them to saddles, and drove the bonds from 10 other starts, and found 25 paths, repeats included. 4 of the lowest paths were then tried in DFT. The record gives one that runs downhill from the gas if there is one, and otherwise the lowest, preferring those without side reactions. Each saddle has a negative curvature in DFT, and was followed down on both sides. A lower path, or another reaction altogether, may exist. Any barrier between the gas and the path's start wasn't searched for in DFT. Beside those counts, a second search from 39 new starts, with another learned potential, offered DFT one further path. The lowest product was also sought by a second search, from new starts.", "clusters": "A value “on a cluster” is the slab's in HSE06-D3(BJ), plus the named method's less HSE06-D3(BJ)'s on CH14Ge4O, which is cut from each structure around the reacting atoms, with H on its 9 cut bonds. A gas is its own cluster. Those runs are PySCF's, all-electron and scalar-relativistic (X2C), with density fitting and no counterpoise correction. The functionals are in x2c-TZVPPall with added diffuse functions, and the VV10 and rVV10 terms are evaluated on densities that were converged without them. CCSD(T) is on restricted Hartree–Fock orbitals in x2c-TZVPPall, with a frozen core, and without the empty natural orbitals that MP2 and HSE06 hardly fill. MP2 adds those orbitals and the step to x2c-QZVPPall with diffuse functions, without extrapolating. Whatever the cluster leaves out, such as most of a molecule's binding by dispersion, stays the hybrid's. As a test of the cut, the change from r²SCAN+rVV10 to HSE06-D3(BJ) in the barrier differs by 0.01 eV between cluster and slab, or 1% of that value. In six steps of deposition, ωB97M-V's values on a cluster lay a mean 0.07 eV (6%) from its values on the whole slab in our DFT code, mostly binding more, and 0.19 eV (25%) for one adsorption.", "zero_point_terms": "They are harmonic, from the vibrations of 11 atoms at and around the reacting bonds, with all the others held. DFT's are from central differences of 0.03 Å, which soften the turning of an X–H, so that a free H₂'s or HF's reads up to about 200i cm⁻¹. "}, "known_errors": ["Where 17 saddles from the same search were set against experiments, mostly for small molecules on silicon and metals, r²SCAN+rVV10's energy from the gas was off by 0.38 eV on average (70% of their mean size), and too low in 16. Against seven measured activation energies of eliminations from silanes, halodisilanes and germanes in the gas, r²SCAN+rVV10 with zero-point terms was off by 0.18 eV on average (8%), and missed our mark on the changes between like reactions (0.28 eV off, or about 100% of their mean size). On those molecules ωB97M-V (7%) and CCSD(T) (5%) met our marks. The highest step of one atom's removal didn't predict the measured activation energies of eight whole etches of Si and SiO₂, and missed our mark. Three of those, all by halogens or their atoms, had a stage for which no path to a stable product was found, and the other five were off by 0.8 eV on average (about 80%). These checks, and any counts of repeated searches, are from calculations in our DFT code, another code. The quickest 26 of 28 steps that were searched afresh in both codes had the same sort of outcome, though in one a search found only a part of the path. Their r²SCAN+rVV10 barriers and other energies differed by a mean 0.018 eV (under 2%), and by at most 0.05 eV but for two reaction energies (0.13 and 0.28 eV), whose searches probably found different products. The other 2 weren't compared.", "In a random 44 steps with a whole barrier, a harder search from another seed moved that by a mean 0.04 eV (3%), and lowered no highest saddle by over 0.05 eV, but in two it found only a barrier 0.3 or 0.5 eV (5 or 48%) higher. Of eight with a partial or stray path, it lowered one by 1.05 eV (75% of those barriers' mean). Of 11 with no barrier, it gave a saddle in one. ", "Energies are electronic ones, extrapolated to no smearing, with no zero-point, thermal or entropy terms and no spin–orbit coupling. They hold for this slab and coverage, and the slab's size wasn't varied for this case."], "reacting_bonds": {"mechanism_searched": "The reacting Ge atom gains OCH₃, and the H atom from which it parts gains H.", "site_and_mechanism": "directly", "bonds_to_form": ["Ge46–O74", "H64–H78"], "bonds_to_break": ["O74–H78", "Ge46–H64"]}, "outcome": "One saddle was found on the path.", "values": [{"quantity": "barrier", "definition": "The energy of the saddle less that of the path's start.", "eV": {"r²SCAN+rVV10": 1.64, "CCSD(T) on a cluster": 1.96, "HSE06-D3(BJ)": 1.76, "rev-vdW-DF2": 1.5, "RPBE": 1.76, "ωB97M-V on a cluster": 1.87}, "agreement": "The slab's 3 methods with dispersion span 0.26 eV, or 16% of r²SCAN+rVV10's value.", "zero_point_term_to_add_eV": {"r²SCAN+rVV10": -0.14}}, {"quantity": "saddle's energy from the gas", "definition": "The energy of the saddle less that of the reactants apart. It's negative where the saddle lies below the gas's level.", "eV": {"r²SCAN+rVV10": 1.43, "CCSD(T) on a cluster": 1.76, "HSE06-D3(BJ)": 1.55, "rev-vdW-DF2": 1.31, "RPBE": 1.93, "ωB97M-V on a cluster": 1.67}, "agreement": "The slab's 3 methods with dispersion agree on the sign, and span 0.24 eV, or 17% of r²SCAN+rVV10's value. RPBE, without dispersion, has the same sign as r²SCAN+rVV10.", "zero_point_term_to_add_eV": {"r²SCAN+rVV10": -0.11}}, {"quantity": "reverse barrier", "definition": "The energy of the saddle less that of the path's end.", "eV": {"r²SCAN+rVV10": 1.62, "CCSD(T) on a cluster": 1.94, "HSE06-D3(BJ)": 1.65, "rev-vdW-DF2": 1.57, "RPBE": 1.73, "ωB97M-V on a cluster": 1.82}, "agreement": "The slab's 3 methods with dispersion span 0.08 eV, or 5% of r²SCAN+rVV10's value.", "zero_point_term_to_add_eV": {"r²SCAN+rVV10": 0.03}}, {"quantity": "largest rise", "definition": "Each method's own largest rise from one state to a later one, between the reactants and the products, among the states that it calculated. In r²SCAN+rVV10 it's from the path's start to the saddle.", "eV": {"r²SCAN+rVV10": 1.64, "CCSD(T) on a cluster": 1.96, "HSE06-D3(BJ)": 1.76, "rev-vdW-DF2": 1.5, "RPBE": 1.93, "ωB97M-V on a cluster": 1.87}, "agreement": "The slab's 3 methods with dispersion span 0.26 eV, or 16% of r²SCAN+rVV10's value.", "zero_point_term_to_add_eV": {"r²SCAN+rVV10": -0.14}}, {"quantity": "adsorption energy", "definition": "The energy of the path's start less that of the reactants apart. It's negative where the gas binds, before it reacts. Only places near the reacting sites were searched.", "eV": {"r²SCAN+rVV10": -0.21, "CCSD(T) on a cluster": -0.19, "HSE06-D3(BJ)": -0.21, "rev-vdW-DF2": -0.19, "RPBE": 0.16, "ωB97M-V on a cluster": -0.2}, "agreement": "The slab's 3 methods with dispersion agree on the sign, and span 0.02 eV, or 10% of r²SCAN+rVV10's value. RPBE, without dispersion, has the opposite sign to r²SCAN+rVV10.", "zero_point_term_to_add_eV": {"r²SCAN+rVV10": 0.03}}, {"quantity": "reaction energy", "definition": "The energy of the products apart less that of the reactants apart. It's negative where the step releases energy. The surface after was relaxed from this path's end, and may not be in its lowest form.", "eV": {"r²SCAN+rVV10": -0.14, "CCSD(T) on a cluster": -0.1, "HSE06-D3(BJ)": -0.02, "rev-vdW-DF2": -0.19, "RPBE": 0.18, "ωB97M-V on a cluster": -0.08}, "agreement": "The slab's 3 methods with dispersion agree on the sign, and span 0.17 eV, or 121% of r²SCAN+rVV10's value. RPBE, without dispersion, has the opposite sign to r²SCAN+rVV10.", "zero_point_term_to_add_eV": {"r²SCAN+rVV10": -0.19}}, {"quantity": "reaction energy before anything leaves", "definition": "The energy of the path's end less that of the reactants apart.", "eV": {"r²SCAN+rVV10": -0.19, "CCSD(T) on a cluster": -0.17, "HSE06-D3(BJ)": -0.1, "rev-vdW-DF2": -0.26, "RPBE": 0.19, "ωB97M-V on a cluster": -0.15}, "agreement": "The slab's 3 methods with dispersion agree on the sign, and span 0.16 eV, or 84% of r²SCAN+rVV10's value. RPBE, without dispersion, has the opposite sign to r²SCAN+rVV10.", "zero_point_term_to_add_eV": {"r²SCAN+rVV10": -0.14}}, {"quantity": "desorption energy of what leaves", "definition": "The energy of the products apart less that of the path's end. It includes the surface's relaxation afterwards, and no barrier to it was searched for.", "eV": {"r²SCAN+rVV10": 0.05, "CCSD(T) on a cluster": 0.07, "HSE06-D3(BJ)": 0.08, "rev-vdW-DF2": 0.07, "RPBE": -0.01, "ωB97M-V on a cluster": 0.07}, "agreement": "The slab's 3 methods with dispersion agree on the sign, and span 0.03 eV.", "zero_point_term_to_add_eV": {"r²SCAN+rVV10": -0.05}}], "rate_constants": {"about": "log₁₀ of rates in s⁻¹ over one saddle at one site, by harmonic transition-state theory. Each takes its method's energies, and r²SCAN+rVV10's quantum vibrations of the atoms that the zero-point terms cover, with those under 50 cm⁻¹ raised to that. The spread is that of the methods with dispersion. It isn't the whole error, since tunnelling, other paths, anharmonic motion and the other atoms' entropy are left out. None is given where a barrier is too low for the theory, or from a molecule that the method binds by under 3kT. They haven't been checked against measurements, and aren't rates of growth or etching.", "tables": [{"of": "From the gas over the saddle. It's for a free site and an ideal gas at 1 Torr, and holds while adsorbed molecules mostly desorb again. None is given where they would mostly fill the site.", "rates": [{"celsius": 25, "log10_per_second": {"r²SCAN+rVV10": -20.9, "CCSD(T) on a cluster": -26.6, "HSE06-D3(BJ)": -22.9, "rev-vdW-DF2": -18.9, "RPBE": -29.3, "ωB97M-V on a cluster": -25.0}, "spread_in_decades": 7.7}, {"celsius": 250, "log10_per_second": {"r²SCAN+rVV10": -11.1, "CCSD(T) on a cluster": -14.4, "HSE06-D3(BJ)": -12.3, "rev-vdW-DF2": -10.0, "RPBE": -15.9, "ωB97M-V on a cluster": -13.5}, "spread_in_decades": 4.4}, {"celsius": 600, "log10_per_second": {"r²SCAN+rVV10": -5.7, "CCSD(T) on a cluster": -7.7, "HSE06-D3(BJ)": -6.4, "rev-vdW-DF2": -5.0, "RPBE": -8.6, "ωB97M-V on a cluster": -7.1}, "spread_in_decades": 2.7}]}, {"of": "From the path's start over the saddle. The molecule can desorb instead, so this doesn't rank gases by how readily they react.", "rates": [{"celsius": 25, "log10_per_second": {"r²SCAN+rVV10": -13.9, "CCSD(T) on a cluster": -19.3, "HSE06-D3(BJ)": -15.9, "rev-vdW-DF2": -11.5, "RPBE": null, "ωB97M-V on a cluster": -17.7}, "spread_in_decades": 7.8}, {"celsius": 250, "log10_per_second": {"r²SCAN+rVV10": -3.1, "CCSD(T) on a cluster": -6.1, "HSE06-D3(BJ)": -4.2, "rev-vdW-DF2": -1.7, "RPBE": null, "ωB97M-V on a cluster": -5.2}, "spread_in_decades": 4.4}]}]}, "notes": ["A separate search over sites and conformers found no product of this equation alone that lies more than 0.05 eV below this path's."], "states": {"about": "All of these are r²SCAN+rVV10's, unless a key names another method. An atom's number is its place in the cell, and a bonded neighbour is any atom within about 1.3 times the sum of the covalent radii, which at a saddle can be a mere contact. Energies count from the surface before the step, with any arriving gas far away. An imaginary wavenumber is from DFT's curvature along a direction that the optimiser's model gave, so its size is roughly a lower limit. Stiff vibrations are the harmonic ones above 1300 cm⁻¹, of the atoms around the reacting bonds alone. A slab's gap and edges are those of the whole thin slab at its k-points, surface states and underside included, so they aren't the material's own. Those points omit Γ, so they can overstate even the slab's gap, and serve only to compare states. Where a molecule has no bound empty level, its LUMO is a state of its box. The dipole is the whole cell's, and is positive where its positive end is on top. Bader's charges are left out where their basins were doubtful, and on a slab with covalent bonds between like atoms, where their signs can mislead. Hirshfeld's are on another scale, and are usually several times smaller. ", "in_order": [{"state": "the surface before the step", "is": "a minimum", "lengths_Å": {"Ge46–H64": 1.54}, "stiff_vibrations_per_cm": [2037], "bonded_neighbours_Å": {"Ge46": "H64 1.54, Ge40 2.44, Ge39 2.44, Ge37 2.44", "H64": "Ge46 1.54"}, "hirshfeld_charges_e": {"Ge46": 0.05, "H64": -0.06}, "gap_eV": {"r²SCAN+rVV10": 1.49, "HSE06-D3(BJ)": 1.82}, "band_edges_from_the_vacuum_eV": {"r²SCAN+rVV10": {"highest_filled": -4.69, "lowest_empty": -3.2}, "HSE06-D3(BJ)": {"highest_filled": -4.87, "lowest_empty": -3.05}}, "dipole_e_Å": 0.0}, {"state": "the arriving gas", "is": "a molecule of CH₄O", "lengths_Å": {"O74–H78": 0.96}, "stiff_vibrations_per_cm": [1369, 1464, 1487, 1501, 2985, 3039, 3116, 3801], "bonded_neighbours_Å": {"O74": "H78 0.96, C73 1.42", "H78": "O74 0.96"}, "hirshfeld_charges_e": {"O74": -0.24, "H78": 0.16}, "homo_lumo_gap_eV": {"r²SCAN+rVV10": 6.37, "HSE06-D3(BJ)": 7.04}}, {"state": "the path's start", "is": "a minimum", "energy_eV": -0.21, "lengths_Å": {"Ge46–O74": 3.7, "H64–H78": 2.03, "O74–H78": 0.96, "Ge46–H64": 1.55}, "bonded_neighbours_Å": {"Ge46": "H64 1.55, Ge40 2.43, Ge39 2.44, Ge37 2.44", "H64": "Ge46 1.55", "O74": "H78 0.96, C73 1.42", "H78": "O74 0.96"}, "hirshfeld_charges_e": {"Ge46": 0.05, "H64": -0.06, "O74": -0.21, "H78": 0.13}, "gap_eV": {"r²SCAN+rVV10": 1.49, "HSE06-D3(BJ)": 1.82}, "dipole_e_Å": 0.05}, {"state": "the saddle", "is": "a saddle", "energy_eV": 1.43, "lengths_Å": {"Ge46–O74": 2.07, "H64–H78": 1.06, "O74–H78": 1.18, "Ge46–H64": 1.99}, "angles_deg": {"H78–O74–Ge46": 72, "H64–Ge46–O74": 63, "O74–H78–H64": 146, "Ge46–H64–H78": 78}, "imaginary_wavenumber_per_cm": 1190, "bonded_neighbours_Å": {"Ge46": "O74 2.07, Ge39 2.43, Ge40 2.46, Ge37 2.49", "H64": "none", "O74": "H78 1.18, C73 1.43, Ge46 2.07", "H78": "O74 1.18"}, "hirshfeld_charges_e": {"Ge46": 0.15, "H64": -0.11, "O74": -0.16, "H78": 0.04}, "gap_eV": {"r²SCAN+rVV10": 1.49, "HSE06-D3(BJ)": 1.82}, "dipole_e_Å": 0.12}, {"state": "the path's end", "is": "a minimum", "energy_eV": -0.19, "lengths_Å": {"Ge46–O74": 1.81, "H64–H78": 0.75, "O74–H78": 2.56, "Ge46–H64": 4.68}, "stiff_vibrations_per_cm": [1455, 1477, 1478, 2962, 3021, 3082, 4329], "bonded_neighbours_Å": {"Ge46": "O74 1.81, Ge39 2.42, Ge40 2.45, Ge37 2.45", "H64": "H78 0.75", "O74": "C73 1.42, Ge46 1.81", "H78": "H64 0.75"}, "hirshfeld_charges_e": {"Ge46": 0.16, "H64": -0.01, "O74": -0.23, "H78": -0.01}, "gap_eV": {"r²SCAN+rVV10": 1.49, "HSE06-D3(BJ)": 1.82}, "dipole_e_Å": -0.01}, {"state": "the surface after the step", "is": "a minimum", "lengths_Å": {"Ge46–O74": 1.8}, "stiff_vibrations_per_cm": [1455, 1477, 1479, 2960, 3018, 3079], "bonded_neighbours_Å": {"Ge46": "O74 1.80, Ge39 2.42, Ge40 2.45, Ge37 2.45", "O74": "C73 1.42, Ge46 1.80"}, "hirshfeld_charges_e": {"Ge46": 0.16, "O74": -0.24}, "gap_eV": {"r²SCAN+rVV10": 1.49, "HSE06-D3(BJ)": 1.82}, "band_edges_from_the_vacuum_eV": {"r²SCAN+rVV10": {"highest_filled": -4.67, "lowest_empty": -3.18}, "HSE06-D3(BJ)": {"highest_filled": -4.86, "lowest_empty": -3.04}}, "dipole_e_Å": 0.01}, {"state": "the leaving gas", "is": "a molecule of H₂", "lengths_Å": {"H64–H78": 0.74}, "stiff_vibrations_per_cm": [4387], "bonded_neighbours_Å": {"H64": "H78 0.74", "H78": "H64 0.74"}, "hirshfeld_charges_e": {"H64": 0.0, "H78": 0.0}, "homo_lumo_gap_eV": {"r²SCAN+rVV10": 10.86, "HSE06-D3(BJ)": 11.46}}]}, "structures": {"about": "Positions in Å of the reacting groups and the atoms that hold them, with the vacuum along +z. The minima and saddles are r²SCAN+rVV10's. The slab is periodic in its plane, so two bonded atoms may be printed a cell apart.", "the path's start": "Ge37 2.00 8.08 14.09; Ge39 4.00 4.61 14.06; Ge40 6.01 8.09 14.04; Ge46 4.02 6.93 14.82; H64 4.10 6.95 16.37; C73 1.85 6.97 18.35; O74 1.95 5.74 17.65; H75 2.55 7.02 19.19; H76 2.03 7.83 17.69; H77 0.83 7.03 18.73; H78 2.85 5.66 17.31", "the saddle": "Ge37 2.04 8.06 14.11; Ge39 4.00 4.56 14.03; Ge40 6.02 8.10 14.08; Ge46 4.07 6.83 14.87; H64 5.34 6.23 16.28; C73 2.99 7.78 17.57; O74 3.30 6.63 16.78; H75 2.83 7.47 18.60; H76 3.80 8.53 17.53; H77 2.07 8.24 17.19; H78 4.44 6.35 16.83", "the path's end": "Ge37 2.00 8.09 14.07; Ge39 4.00 4.58 14.03; Ge40 6.01 8.09 14.09; Ge46 4.00 6.88 14.80; H64 6.34 5.61 18.65; C73 3.85 7.79 17.41; O74 4.00 6.64 16.59; H75 3.90 7.46 18.45; H76 4.64 8.52 17.24; H77 2.88 8.27 17.25; H78 5.82 5.68 18.12"}, "run_times": ["search for the step's paths with the learned potential PET-MAD and D3(BJ) (78 atoms): 1,186 s on 16 vCPUs (AMD EPYC).", "starts for a second search with the learned potential PET-MAD and D3(BJ) (78 atoms): 242 s on 8 vCPUs (AMD EPYC).", "searches for saddles and their ends with a learned potential, and not DFT (78 atoms): 29 s on one shared H100.", "single points on a second search's paths with the learned potential PET-MAD and D3(BJ) (78 atoms): 24 s on 4 vCPUs (Intel Xeon).", "search for the lowest product with the learned potential PET-MAD and D3(BJ) (78 atoms): 229 s on 16 vCPUs (AMD EPYC).", "first guesses at the step's saddles with the learned potential PET-MAD and D3(BJ) (78 atoms): 210 s on 16 vCPUs (AMD EPYC).", "relaxations with a learned potential, and not DFT (76 atoms): 22 s on one shared H100.", "checks of the proposed structures with the learned potential PET-MAD and D3(BJ) (78 atoms): 18 s on 8 vCPUs (AMD EPYC).", "single points of a molecule or a capped cluster in HSE06-D3(BJ), ωB97M-V, r²SCAN+rVV10, in a triple-zeta basis, in PySCF, 7 runs (2 to 20 atoms): 5 to 211 s each on 8 vCPUs (AMD EPYC, Intel Xeon).", "CCSD(T) of a molecule or a capped cluster in a triple-zeta basis, with MP2 in a quadruple-zeta one, in PySCF, 5 runs (14 to 20 atoms): 412 to 1,534 s each on 16 vCPUs (AMD EPYC, Intel Xeon).", "CCSD(T) of a molecule or a capped cluster in a triple-zeta basis, with MP2 in a quadruple-zeta one, in PySCF, 2 runs (2 to 6 atoms): 4 to 15 s each on 8 vCPUs (AMD EPYC, Intel Xeon)."]}